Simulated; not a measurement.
{"formula": "MgMn6(PO4)6", "space_group": "P1", "property": "effective masses", "method": {"name": "r²SCAN+U without spin–orbit coupling or phonons, as the bare bands' conductivity masses, averaged over each edge's carriers at 300 K", "program": "The DFT code and BoltzTraP2 26.3.1"}, "notes": ["A carrier's mass is the harmonic mean over directions.", "The distance to the next band is the least at one k-point, among the states within 0.1 eV of the edge.", "The moments are held in their order, which a real crystal may have lost at 300 K. Another order, even of nearly the same energy, can halve or double a heavy mass.", "Values are capped at 50 mₑ. A heavier mass is only rough, and the interpolation's noise can make it far too light.", "These masses can depend strongly on the U, and with the same U two codes differed by a quarter in one of our tests. Real carriers in such a crystal may hop as small polarons, which are left out.", "The remaining notes are on the crystal's structure and ground state.", "In our tests on oxides, the gap in r²SCAN with a U missed measured ones by 0.5 eV on average, and was about as often too wide as too narrow.", "r²SCAN+U can choose the wrong magnetic order, or give one to a crystal that really has none."], "caution": "Some of these results are doubtful; see the notes after them.", "structure": {"cell": {"a": 8.017, "b": 8.258, "c": 8.918, "alpha": 104.33, "beta": 112.2, "gamma": 104.51}, "sites": [["Mg", "1a", 0.0416, 0.0024, 0.0441], ["Mn", "1a", 0.0624, 0.6129, 0.8865], ["Mn", "1a", 0.0986, 0.159, 0.7092], ["Mn", "1a", 0.4439, 0.3363, 0.3602], ["Mn", "1a", 0.4563, 0.9448, 0.6091], ["Mn", "1a", 0.5892, 0.8119, 0.0467], ["Mn", "1a", 0.8883, 0.5212, 0.2192], ["P", "1a", 0.1232, 0.7522, 0.5725], ["P", "1a", 0.3963, 0.987, 0.244], ["P", "1a", 0.4609, 0.481, 0.0591], ["P", "1a", 0.6583, 0.7121, 0.7074], ["P", "1a", 0.8632, 0.2618, 0.8638], ["P", "1a", 0.966, 0.1805, 0.3036], ["O", "1a", 0.1439, 0.686, 0.717], ["O", "1a", 0.1501, 0.2324, 0.2805], ["O", "1a", 0.1907, 0.8382, 0.1371], ["O", "1a", 0.2253, 0.9636, 0.6481], ["O", "1a", 0.2428, 0.7058, 0.475], ["O", "1a", 0.3772, 0.1329, 0.1609], ["O", "1a", 0.3654, 0.2973, 0.9176], ["O", "1a", 0.4464, 0.0909, 0.4342], ["O", "1a", 0.4694, 0.4889, 0.2356], ["O", "1a", 0.5618, -0.0685, 0.2403], ["O", "1a", 0.3626, 0.6102, -0.0046], ["O", "1a", 0.5706, 0.5116, 0.5874], ["O", "1a", 0.5469, 0.7464, 0.8129], ["O", "1a", 0.6388, 0.836, 0.6022], ["O", "1a", 0.647, 0.1612, 0.8016], ["O", "1a", 0.6728, 0.5841, 0.0901], ["O", "1a", 0.8726, 0.7622, 0.8365], ["O", "1a", 0.8353, -0.0012, 0.1324], ["O", "1a", 0.8716, 0.3201, 0.2874], ["O", "1a", 0.9139, 0.3359, 0.7382], ["O", "1a", 0.9111, 0.6789, 0.4271], ["O", "1a", 0.9387, 0.4373, 0.0294], ["O", "1a", 0.9942, 0.1431, 0.4644], ["O", "1a", 0.9821, 0.1432, 0.8991]], "relaxed_in": "r²SCAN+U (U = 1.7 eV on Mn)", "starting_structure": "a calculated one from the Materials Project"}, "values": {"electron_mass_mₑ": 9.5, "electron_masses_by_direction_mₑ": {"along [111]": 3.3, "at 10° from [1−11]": "over 50", "at 7° from [10−1]": "over 50"}, "electron_density_of_states_mass_mₑ": 7.4, "effective_density_of_conduction_states_at_300_K_per_cm3": 5e+20, "distance_to_the_next_conduction_band_of_its_spin_eV": 0.08, "hole_mass_mₑ": "over 50", "hole_masses_by_direction_mₑ": {"at 10° from [111]": "over 50", "at 15° from b": "over 50", "at 6° from [10−1]": "over 50"}, "hole_density_of_states_mass_mₑ": 18, "effective_density_of_valence_states_at_300_K_per_cm3": 1.9e+21, "distance_to_the_next_valence_band_of_its_spin_eV": 0.01}, "ground_state": {"method": "r²SCAN+U", "program": "dft", "energy_above_hull_meV_per_atom": 94, "magnetic_order": "antiferromagnetic"}, "notes_on_the_results": {"notes": ["Electrons: 3.29 mₑ along [111], 82 at 10° from [1−11] and 15000 at 7° from [10−1], with a harmonic mean of 9.48. Their density-of-states mass, with all bands and valleys, is 7.36 mₑ. At the edge's own wavevector, the next band of its spin lies 0.16 eV higher. Among the states within 0.1 eV of the edge, that vertical distance falls to about 0.08 eV.", "Holes: 87 mₑ at 10° from [111], 120 at 15° from b and 950 at 6° from [10−1], with a harmonic mean of 140. Their density-of-states mass, with all bands and valleys, is 17.8 mₑ. At the edge's own wavevector, the next band of its spin lies 0.04 eV lower. Among the states within 0.1 eV of the edge, that vertical distance falls to about 0.01 eV.", "The gap of these bands, 0.87 eV, is well under HSE06's, 1.91, but HSE06 can overstate the gaps of such compounds, so either may be the nearer.", "The magnetic cell is twice as large as the crystal's primitive cell. That folds the bands, so the next band can be the same one, brought from another wavevector.", "The remaining notes are on the crystal's structure and ground state.", "The crystal's relaxation moved far from the starting structure."], "on_the_method": {"known_error": "We have no test on magnets or on bands as narrow as its electrons' and holes', whose masses depend strongly on the functional and the U, and whose real carriers often hop as small polarons."}}, "run_times": {"this_property": ["r²SCAN+U single point with band energies, 7 runs (74 atoms, 48 k-points, spin-polarised): from 3.7 min (bands at 1 k-point) to 23 min (bands at 160 k-points) on 16 vCPUs (Intel Xeon), summing to 1.7 h.", "BoltzTraP2, band interpolation and Boltzmann transport (74 atoms, 12 bands, 213 irreducible k-points): 4 s on 4 vCPUs (AMD EPYC).", "Together these used 28 vCPU-hours."]}}